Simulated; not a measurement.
{"material": "amorphous LuTaO₄ on Ge", "family": "amorphous insulators on silicon, germanium and other cubic channels", "design": {"channel": "Ge", "host": "Lu", "guest": "Ta", "share": 0.5, "nitrogen": 0}, "what": "one periodic stack of amorphous LuTaO₄ and Ge(001), with two interfaces", "formula": "Lu20Ta20Ge88O96", "method": "A stack is periodic, with two abrupt interfaces on Ge(001), and has no native oxide, interlayer, hydrogen or fixed charge. The insulator has just enough extra anions to take the electrons of the faces' cut bonds. The insulator was melted and quenched between the faces by the learned potential PET-MAD, with every mass set to 25 u, under restraints that keep the channel whole, its back bonds free of anions, the anions apart and the film unpolarised. Then r²SCAN relaxed it for up to about eight steps at one k-point, with the channel's inner planes held, and lined up the two sides by the potentials at their atoms. The insulator's edges are medians over 6 cells of the glass alone, which PET-MAD quenched and r²SCAN relaxed. They are from PBE0 with 1/ε∞ of exact exchange, in one snapshot of PET-MAD's zero-point and 300 K vibrations. The channel's edges are HSE06's at r²SCAN's lattice, with the valence edge raised as spin–orbit coupling raises r²SCAN's. The code is our DFT code, but for the channel's lattice and spin–orbit shift and the glass's ε∞, which are VASP's.", "check_against_measurements": {"summary": "This method failed its check, against internal photoemission from one group on 12 channels and photoemission from seven groups on silicon. Between channels, a change in the insulator's conduction edge over the channel's valence edge was 0.68 eV off (root mean square), where 0.5 was allowed and predicting no change gives 0.70. A change of insulator was 0.69 eV off for electrons, against 0.64, and 0.87 for holes, against 0.92. Without silica, both were about twice as far off as predicting no change. Against internal photoemission, the conduction edges of insulators other than silica lay 0.5 eV too low on silicon, on average, and 0.5 eV too high on germanium. Barriers for holes were 0.7 eV too high on average, and Al₂O₃'s and HfO₂'s on silicon 0.9 to 2.3 eV too high. Nine of the alloy channels weren't compared, SiGe among them. The channel's gap, which the barrier for electrons subtracts, is unchecked, as are the density, the permittivity and the bonds.", "properties": {}}, "caveats": ["The potential feels no long-range field, and it sets where the ions near the interface end up, and so the interface's dipole. Melting eight pairs again in r²SCAN moved their mean barriers by up to 0.7 eV, and the standard errors leave that out.", "A stack has a gap if r²SCAN gives it over 0.3 eV at its one k-point. The others are averaged in, and the mean is unsound if they are the majority.", "By our own rule, a cell is partly crystallised if its cations' strongest Bragg peak is over half a perfect crystal's. Glassy ones have 0.15 to 0.4 of it, and some lie between.", "The hybrid's gaps of these glasses can miss those of real films by about 2 eV either way. Silica's is 9.9 eV against a measured 8.9 (Afanas'ev and Stesmans, 2000)."], "this_stack": {"electron_barrier_ev": 2.842, "hole_barrier_ev": 2.509, "r2scan_gap_at_one_k_point_ev": 0.944}, "mean_of_all_stacks": {"electron_barrier_ev": 2.409, "hole_barrier_ev": 2.942, "percent_with_a_gap": 100.0}, "partly_crystallised": false, "strongest_bragg_peak_of_the_cations": 0.295, "mean_atom_of_the_channel_faces": {"bonds_to_insulator_anions": 2.0, "bonds_to_insulator_cations": 0.062, "bonds_along_the_face": 0.0, "share_with_under_four_bonds": 0.0}, "largest_force_left_ev_angstrom": 0.087, "quench_ps": 14.1, "structure_from_learned_potential": {"lattice_angstrom": [[11.361, 0.0, 0.0], [0.0, 11.361, 0.0], [0.0, 0.0, 31.376]], "sites_fractional": [["Ge", 0.0041, 0.0229, 0.4585], ["Ge", 0.2215, 0.2272, 0.4545], ["Ge", 0.0068, 0.5135, 0.4521], ["Ge", 0.2215, 0.7195, 0.4506], ["Ge", 0.5173, 0.0099, 0.4474], ["Ge", 0.735, 0.2283, 0.459], ["Ge", 0.5105, 0.5202, 0.4506], ["Ge", 0.7018, 0.7396, 0.4533], ["Ge", 0.12, 0.3745, 0.4082], ["Ge", 0.3701, 0.1266, 0.4091], ["Ge", 0.1148, 0.8771, 0.4125], ["Ge", 0.3694, 0.6229, 0.4051], ["Ge", 0.6281, 0.3746, 0.4117], ["Ge", 0.8729, 0.1291, 0.4087], ["Ge", 0.6185, 0.8733, 0.401], ["Ge", 0.8658, 0.6346, 0.4121], ["Ge", 0.9977, 0.2501, 0.3627], ["Ge", 0.2469, 0.9959, 0.3646], ["Ge", 0.9943, 0.7526, 0.3646], ["Ge", 0.2479, 0.4941, 0.3621], ["Ge", 0.4993, 0.2523, 0.3645], ["Ge", 0.7534, 0.0004, 0.362], ["Ge", 0.4926, 0.7468, 0.3599], ["Ge", 0.7526, 0.5, 0.365], ["Ge", 0.125, 0.125, 0.3168], ["Ge", 0.375, 0.375, 0.3168], ["Ge", 0.125, 0.625, 0.3168], ["Ge", 0.375, 0.875, 0.3168], ["Ge", 0.625, 0.125, 0.3168], ["Ge", 0.875, 0.375, 0.3168], ["Ge", 0.625, 0.625, 0.3168], ["Ge", 0.875, 0.875, 0.3168], ["Ge", 0.0, 0.0, 0.2716], ["Ge", 0.25, 0.25, 0.2716], ["Ge", 0.0, 0.5, 0.2716], ["Ge", 0.25, 0.75, 0.2716], ["Ge", 0.5, 0.0, 0.2716], ["Ge", 0.75, 0.25, 0.2716], ["Ge", 0.5, 0.5, 0.2716], ["Ge", 0.75, 0.75, 0.2716], ["Ge", 0.125, 0.375, 0.2263], ["Ge", 0.375, 0.125, 0.2263], ["Ge", 0.125, 0.875, 0.2263], ["Ge", 0.375, 0.625, 0.2263], ["Ge", 0.625, 0.375, 0.2263], ["Ge", 0.875, 0.125, 0.2263], ["Ge", 0.625, 0.875, 0.2263], ["Ge", 0.875, 0.625, 0.2263], ["Ge", 0.0, 0.25, 0.181], ["Ge", 0.25, 0.0, 0.181], ["Ge", 0.0, 0.75, 0.181], ["Ge", 0.25, 0.5, 0.181], ["Ge", 0.5, 0.25, 0.181], ["Ge", 0.75, 0.0, 0.181], ["Ge", 0.5, 0.75, 0.181], ["Ge", 0.75, 0.5, 0.181], ["Ge", 0.125, 0.125, 0.1358], ["Ge", 0.375, 0.375, 0.1358], ["Ge", 0.125, 0.625, 0.1358], ["Ge", 0.375, 0.875, 0.1358], ["Ge", 0.625, 0.125, 0.1358], ["Ge", 0.875, 0.375, 0.1358], ["Ge", 0.625, 0.625, 0.1358], ["Ge", 0.875, 0.875, 0.1358], ["Ge", 0.9972, 0.0007, 0.0888], ["Ge", 0.2404, 0.2626, 0.0906], ["Ge", 0.9924, 0.5056, 0.0882], ["Ge", 0.2471, 0.7536, 0.0893], ["Ge", 0.492, 0.0081, 0.0934], ["Ge", 0.7516, 0.2524, 0.0895], ["Ge", 0.4918, 0.5072, 0.0889], ["Ge", 0.7475, 0.7565, 0.0893], ["Ge", 0.1099, 0.3744, 0.0412], ["Ge", 0.3703, 0.1369, 0.0513], ["Ge", 0.1259, 0.8806, 0.0435], ["Ge", 0.3628, 0.6302, 0.0407], ["Ge", 0.6238, 0.3828, 0.0477], ["Ge", 0.8813, 0.1325, 0.0419], ["Ge", 0.6172, 0.8912, 0.0489], ["Ge", 0.8752, 0.6417, 0.0417], ["Ge", 0.0284, 0.2173, 0.99], ["Ge", 0.2501, 0.0216, 0.0046], ["Ge", 0.0122, 0.7573, 0.9932], ["Ge", 0.202, 0.5295, 0.998], ["Ge", 0.5034, 0.2473, 0.0063], ["Ge", 0.7175, 0.0372, 0.004], ["Ge", 0.5103, 0.7573, 0.0034], ["Ge", 0.7547, 0.4988, 0.003], ["O", 0.8612, 0.3879, 0.9825], ["Lu", 0.6621, 0.7487, 0.5593], ["O", 0.8153, 0.2234, 0.7758], ["O", 0.0123, 0.7536, 0.5954], ["O", 0.2965, 0.2846, 0.5852], ["O", 0.3167, 0.8404, 0.6755], ["Lu", 0.8957, 0.3679, 0.5511], ["Ta", 0.3272, 0.5032, 0.6818], ["O", 0.146, 0.8916, 0.8225], ["O", 0.9295, 0.6862, 0.6803], ["O", 0.3172, 0.0915, 0.6596], ["O", 0.5746, 0.5873, 0.8766], ["O", 0.634, 0.0993, 0.4723], ["O", 0.4612, 0.2225, 0.7364], ["Ta", 0.1325, 0.4689, 0.8711], ["O", 0.9665, 0.2324, 0.9374], ["Lu", 0.3932, 0.7309, 0.6258], ["O", 0.9559, 0.7939, 0.8512], ["O", 0.1048, 0.627, 0.8607], ["O", 0.4436, 0.8197, 0.8668], ["O", 0.3181, 0.3073, 0.8125], ["Lu", 0.8326, 0.6437, 0.8389], ["Ta", 0.7441, 0.0913, 0.6469], ["O", 0.7301, 0.0369, 0.87], ["O", 0.7148, 0.5067, 0.9473], ["O", 0.6722, 0.387, 0.7224], ["O", 0.259, 0.5005, 0.5518], ["O", 0.2647, 0.0085, 0.8915], ["O", 0.7128, 0.5407, 0.6603], ["O", 0.8058, 0.8765, 0.5692], ["O", 0.6562, 0.6477, 0.7379], ["O", 0.4137, 0.3091, 0.9672], ["O", 0.0101, 0.4497, 0.912], ["O", 0.8052, 0.8328, 0.7485], ["Lu", 0.9318, 0.8573, 0.7009], ["O", 0.6152, 0.9725, 0.7645], ["Lu", 0.1699, 0.1512, 0.5559], ["O", 0.8547, 0.1985, 0.6647], ["O", 0.7122, 0.2745, 0.9065], ["O", 0.7434, 0.9999, 0.9488], ["Ta", 0.3637, 0.3831, 0.5419], ["O", 0.0781, 0.7683, 0.7469], ["Lu", 0.7448, 0.0298, 0.5281], ["O", 0.9176, 0.9946, 0.5043], ["O", 0.544, 0.6321, 0.5991], ["O", 0.1841, 0.1036, 0.7381], ["O", 0.5152, 0.4264, 0.6516], ["O", 0.7747, 0.456, 0.8044], ["Lu", 0.1406, 0.4119, 0.6103], ["O", 0.5012, 0.4857, 0.8083], ["O", 0.3647, 0.9592, 0.9742], ["O", 0.0548, 0.8078, 0.5156], ["O", 0.7527, 0.5912, 0.5755], ["O", 0.6358, 0.6613, 0.9944], ["Ta", 0.8952, 0.3542, 0.7937], ["O", 0.3044, 0.4996, 0.8738], ["O", 0.5201, 0.4011, 0.5661], ["Lu", 0.6296, 0.4095, 0.8521], ["Lu", 0.3275, 0.7395, 0.7373], ["Lu", 0.3497, 0.1837, 0.8677], ["O", 0.6027, 0.6295, 0.4767], ["O", 0.6975, 0.7647, 0.8233], ["Lu", 0.0222, 0.579, 0.7224], ["O", 0.7132, 0.0983, 0.5888], ["O", 0.7995, 0.9473, 0.6636], ["Ta", 0.6536, 0.8117, 0.7695], ["Ta", 0.6249, 0.6513, 0.9289], ["O", 0.4713, 0.3337, 0.8866], ["Ta", 0.8569, 0.3809, 0.9205], ["Lu", 0.4318, 0.233, 0.6706], ["Ta", 0.9756, 0.8825, 0.5596], ["O", 0.2154, 0.5737, 0.7169], ["O", 0.9303, 0.4366, 0.4901], ["Lu", 0.6382, 0.1531, 0.754], ["O", 0.0453, 0.2826, 0.5747], ["Ta", 0.2339, 0.9851, 0.693], ["O", 0.2754, 0.5734, 0.6306], ["Lu", 0.8427, 0.8982, 0.8961], ["Ta", 0.0886, 0.7324, 0.8058], ["Ta", 0.3873, 0.4344, 0.9248], ["Ta", 0.4457, 0.3438, 0.7812], ["Ta", 0.2126, 0.0306, 0.7907], ["O", 0.7917, 0.2275, 0.5113], ["O", 0.2737, 0.3525, 0.6688], ["O", 0.4718, 0.5523, 0.9478], ["O", 0.2718, 0.7795, 0.5772], ["O", 0.1772, 0.2723, 0.8877], ["O", 0.2588, 0.7922, 0.9217], ["O", 0.2316, 0.4576, 0.9492], ["O", 0.4366, 0.4533, 0.7301], ["O", 0.2762, 0.2658, 0.5055], ["O", 0.5163, 0.7905, 0.9463], ["O", 0.1257, 0.6056, 0.4744], ["Lu", 0.834, 0.3762, 0.679], ["O", 0.1445, 0.1137, 0.9767], ["O", 0.463, 0.9282, 0.4899], ["O", 0.4972, 0.0774, 0.9011], ["O", 0.4493, 0.6358, 0.6863], ["O", 0.966, 0.619, 0.7904], ["O", 0.7536, 0.7333, 0.9077], ["O", 0.6101, 0.1396, 0.6781], ["O", 0.0206, 0.523, 0.5731], ["O", 0.0579, 0.4098, 0.8228], ["O", 0.764, 0.3801, 0.6047], ["O", 0.0543, 0.014, 0.5775], ["Ta", 0.378, 0.8976, 0.9129], ["O", 0.8049, 0.4881, 0.8788], ["O", 0.481, 0.7485, 0.7747], ["Lu", 0.1413, 0.662, 0.5483], ["O", 0.115, 0.1257, 0.4801], ["Ta", 0.3644, 0.8747, 0.5376], ["O", 0.9925, 0.4656, 0.6565], ["O", 0.2496, 0.68, 0.7994], ["O", 0.9956, 0.0263, 0.893], ["O", 0.2922, 0.7556, 0.4984], ["O", 0.4963, 0.8472, 0.5733], ["Ta", 0.6251, 0.4836, 0.605], ["Lu", 0.907, 0.6083, 0.6194], ["Lu", 0.4271, 0.6577, 0.832], ["O", 0.1028, 0.6362, 0.9782], ["O", 0.3003, 0.0168, 0.5475], ["O", 0.2769, 0.9141, 0.7506], ["O", 0.9799, 0.8308, 0.945], ["O", 0.7084, 0.8295, 0.4986], ["O", 0.0983, 0.1298, 0.823], ["O", 0.9381, 0.4099, 0.739], ["O", 0.4277, 0.4409, 0.4875], ["Lu", 0.1128, 0.8738, 0.8928], ["O", 0.3514, 0.0768, 0.8125], ["O", 0.574, 0.2623, 0.8082], ["Ta", 0.6535, 0.1151, 0.9119], ["Ta", 0.0387, 0.18, 0.8758], ["Ta", 0.5974, 0.5256, 0.7062], ["O", 0.909, 0.273, 0.8593], ["O", 0.6127, 0.1479, 0.9806], ["O", 0.0838, 0.9533, 0.677]]}, "structure_after_r2scan": {"lattice_angstrom": [[11.361, 0.0, 0.0], [0.0, 11.361, 0.0], [0.0, 0.0, 31.376]], "sites_fractional": [["Ge", 0.0083, 0.0191, 0.4566], ["Ge", 0.2261, 0.2238, 0.4519], ["Ge", 0.0105, 0.5106, 0.4506], ["Ge", 0.2249, 0.7156, 0.4505], ["Ge", 0.5171, 0.0064, 0.4469], ["Ge", 0.7361, 0.2208, 0.4585], ["Ge", 0.5167, 0.5191, 0.4502], ["Ge", 0.7049, 0.7399, 0.4508], ["Ge", 0.1218, 0.3722, 0.4073], ["Ge", 0.3732, 0.1241, 0.4078], ["Ge", 0.1185, 0.8727, 0.4126], ["Ge", 0.3732, 0.6218, 0.4054], ["Ge", 0.632, 0.3727, 0.4118], ["Ge", 0.8747, 0.1257, 0.4083], ["Ge", 0.618, 0.8727, 0.3999], ["Ge", 0.8698, 0.6331, 0.4117], ["Ge", 0.9978, 0.2489, 0.3617], ["Ge", 0.2476, 0.9945, 0.3638], ["Ge", 0.9957, 0.7523, 0.3637], ["Ge", 0.2498, 0.4942, 0.3615], ["Ge", 0.501, 0.2529, 0.3638], ["Ge", 0.7537, 0.9998, 0.3611], ["Ge", 0.4924, 0.7461, 0.359], ["Ge", 0.754, 0.4996, 0.3643], ["Ge", 0.125, 0.125, 0.3168], ["Ge", 0.375, 0.375, 0.3168], ["Ge", 0.125, 0.625, 0.3168], ["Ge", 0.375, 0.875, 0.3168], ["Ge", 0.625, 0.125, 0.3168], ["Ge", 0.875, 0.375, 0.3168], ["Ge", 0.625, 0.625, 0.3168], ["Ge", 0.875, 0.875, 0.3168], ["Ge", 0.0, 0.0, 0.2716], ["Ge", 0.25, 0.25, 0.2716], ["Ge", 0.0, 0.5, 0.2716], ["Ge", 0.25, 0.75, 0.2716], ["Ge", 0.5, 0.0, 0.2716], ["Ge", 0.75, 0.25, 0.2716], ["Ge", 0.5, 0.5, 0.2716], ["Ge", 0.75, 0.75, 0.2716], ["Ge", 0.125, 0.375, 0.2263], ["Ge", 0.375, 0.125, 0.2263], ["Ge", 0.125, 0.875, 0.2263], ["Ge", 0.375, 0.625, 0.2263], ["Ge", 0.625, 0.375, 0.2263], ["Ge", 0.875, 0.125, 0.2263], ["Ge", 0.625, 0.875, 0.2263], ["Ge", 0.875, 0.625, 0.2263], ["Ge", 0.0, 0.25, 0.181], ["Ge", 0.25, 0.0, 0.181], ["Ge", 0.0, 0.75, 0.181], ["Ge", 0.25, 0.5, 0.181], ["Ge", 0.5, 0.25, 0.181], ["Ge", 0.75, 0.0, 0.181], ["Ge", 0.5, 0.75, 0.181], ["Ge", 0.75, 0.5, 0.181], ["Ge", 0.125, 0.125, 0.1358], ["Ge", 0.375, 0.375, 0.1358], ["Ge", 0.125, 0.625, 0.1358], ["Ge", 0.375, 0.875, 0.1358], ["Ge", 0.625, 0.125, 0.1358], ["Ge", 0.875, 0.375, 0.1358], ["Ge", 0.625, 0.625, 0.1358], ["Ge", 0.875, 0.875, 0.1358], ["Ge", 0.0, 0.997, 0.0892], ["Ge", 0.245, 0.2586, 0.0905], ["Ge", 0.0003, 0.4996, 0.088], ["Ge", 0.2512, 0.748, 0.0896], ["Ge", 0.4951, 0.0055, 0.0937], ["Ge", 0.7533, 0.2496, 0.0898], ["Ge", 0.4949, 0.5027, 0.0894], ["Ge", 0.7508, 0.7535, 0.0901], ["Ge", 0.12, 0.3692, 0.0391], ["Ge", 0.3743, 0.1324, 0.0505], ["Ge", 0.1294, 0.8742, 0.0442], ["Ge", 0.3674, 0.6223, 0.0406], ["Ge", 0.6238, 0.3765, 0.047], ["Ge", 0.8835, 0.1278, 0.0422], ["Ge", 0.6208, 0.8878, 0.0496], ["Ge", 0.8809, 0.6365, 0.0437], ["Ge", 0.0345, 0.2079, 0.9913], ["Ge", 0.2553, 0.0124, 0.0053], ["Ge", 0.0193, 0.7443, 0.9951], ["Ge", 0.2162, 0.5198, 0.9947], ["Ge", 0.5049, 0.2421, 0.0044], ["Ge", 0.7209, 0.0314, 0.005], ["Ge", 0.5185, 0.7461, 0.0075], ["Ge", 0.7678, 0.4877, 0.0076], ["O", 0.874, 0.3768, 0.9875], ["Lu", 0.6732, 0.7269, 0.5542], ["O", 0.8394, 0.1973, 0.7728], ["O", 0.0238, 0.742, 0.5941], ["O", 0.303, 0.2716, 0.5818], ["O", 0.3394, 0.8184, 0.6766], ["Lu", 0.907, 0.3604, 0.5498], ["Ta", 0.3502, 0.4786, 0.6815], ["O", 0.161, 0.8681, 0.8234], ["O", 0.9533, 0.67, 0.6809], ["O", 0.3517, 0.0691, 0.6641], ["O", 0.5575, 0.5433, 0.888], ["O", 0.6345, 0.0938, 0.4723], ["O", 0.4894, 0.1968, 0.7387], ["Ta", 0.1531, 0.4536, 0.8747], ["O", 0.9742, 0.2231, 0.9383], ["Lu", 0.4101, 0.71, 0.6251], ["O", 0.9642, 0.7743, 0.8551], ["O", 0.1249, 0.6126, 0.8625], ["O", 0.4508, 0.7918, 0.8711], ["O", 0.3467, 0.2869, 0.8128], ["Lu", 0.8605, 0.6188, 0.8384], ["Ta", 0.7724, 0.0717, 0.6467], ["O", 0.74, 0.0215, 0.8715], ["O", 0.7365, 0.5012, 0.9514], ["O", 0.7014, 0.3734, 0.7207], ["O", 0.2707, 0.4897, 0.5513], ["O", 0.2745, 0.9891, 0.8926], ["O", 0.7372, 0.5256, 0.6568], ["O", 0.8145, 0.856, 0.5661], ["O", 0.6779, 0.6346, 0.7326], ["O", 0.4148, 0.2996, 0.9645], ["O", 0.0208, 0.438, 0.914], ["O", 0.8336, 0.8069, 0.7532], ["Lu", 0.9583, 0.8382, 0.7038], ["O", 0.6381, 0.942, 0.7663], ["Lu", 0.1772, 0.1388, 0.5519], ["O", 0.8848, 0.1807, 0.661], ["O", 0.7342, 0.2613, 0.9089], ["O", 0.7501, 0.9895, 0.9506], ["Ta", 0.374, 0.3716, 0.5401], ["O", 0.1117, 0.7421, 0.746], ["Lu", 0.7506, 0.017, 0.5264], ["O", 0.9242, 0.9852, 0.5023], ["O", 0.5653, 0.617, 0.5992], ["O", 0.2119, 0.0822, 0.7417], ["O", 0.5416, 0.4079, 0.6504], ["O", 0.8028, 0.4282, 0.8057], ["Lu", 0.156, 0.3976, 0.6085], ["O", 0.5302, 0.4665, 0.8086], ["O", 0.3703, 0.9484, 0.9756], ["O", 0.0619, 0.7949, 0.5137], ["O", 0.7693, 0.5687, 0.5709], ["O", 0.6493, 0.6569, 0.998], ["Ta", 0.9198, 0.3257, 0.7931], ["O", 0.327, 0.485, 0.8711], ["O", 0.5316, 0.3887, 0.5641], ["Lu", 0.6516, 0.3872, 0.8532], ["Lu", 0.3488, 0.715, 0.7368], ["Lu", 0.3628, 0.168, 0.8698], ["O", 0.6109, 0.628, 0.477], ["O", 0.7085, 0.7169, 0.823], ["Lu", 0.047, 0.5564, 0.7213], ["O", 0.73, 0.076, 0.5894], ["O", 0.8293, 0.9295, 0.665], ["Ta", 0.677, 0.7805, 0.7696], ["Ta", 0.6271, 0.6339, 0.9347], ["O", 0.4946, 0.3126, 0.8883], ["Ta", 0.8687, 0.3744, 0.9253], ["Lu", 0.463, 0.2124, 0.6734], ["Ta", 0.9837, 0.869, 0.5579], ["O", 0.2395, 0.5451, 0.718], ["O", 0.9367, 0.4333, 0.4891], ["Lu", 0.662, 0.1227, 0.7562], ["O", 0.0566, 0.272, 0.572], ["Ta", 0.2614, 0.9647, 0.6961], ["O", 0.2946, 0.5516, 0.6312], ["Lu", 0.8485, 0.8791, 0.8979], ["Ta", 0.1176, 0.7084, 0.8054], ["Ta", 0.4186, 0.4327, 0.922], ["Ta", 0.474, 0.3235, 0.7814], ["Ta", 0.2402, 0.0071, 0.7938], ["O", 0.7958, 0.2197, 0.5102], ["O", 0.3028, 0.3271, 0.6679], ["O", 0.4887, 0.5305, 0.9618], ["O", 0.2857, 0.7612, 0.5775], ["O", 0.1919, 0.2583, 0.8911], ["O", 0.2619, 0.7764, 0.9263], ["O", 0.2533, 0.4635, 0.9435], ["O", 0.4651, 0.4267, 0.7286], ["O", 0.2866, 0.2569, 0.5023], ["O", 0.5171, 0.7733, 0.9505], ["O", 0.1331, 0.5974, 0.4729], ["Lu", 0.8593, 0.3545, 0.6786], ["O", 0.1486, 0.1038, 0.9777], ["O", 0.4598, 0.9214, 0.4879], ["O", 0.5089, 0.0615, 0.903], ["O", 0.469, 0.6128, 0.6858], ["O", 0.9926, 0.5989, 0.7901], ["O", 0.7434, 0.7227, 0.9095], ["O", 0.6442, 0.1197, 0.6812], ["O", 0.0342, 0.5108, 0.5732], ["O", 0.0811, 0.3946, 0.8266], ["O", 0.7795, 0.3594, 0.6038], ["O", 0.0604, 0.0027, 0.5751], ["Ta", 0.3832, 0.8772, 0.9156], ["O", 0.812, 0.474, 0.8811], ["O", 0.5022, 0.7237, 0.7748], ["Lu", 0.1516, 0.6505, 0.5471], ["O", 0.1216, 0.12, 0.4779], ["Ta", 0.3735, 0.8621, 0.538], ["O", 0.0127, 0.451, 0.6562], ["O", 0.2749, 0.6543, 0.8], ["O", 0.0063, 0.0087, 0.8947], ["O", 0.2978, 0.7453, 0.4985], ["O", 0.5106, 0.8291, 0.5702], ["Ta", 0.6443, 0.4648, 0.6019], ["Lu", 0.9204, 0.5951, 0.6199], ["Lu", 0.4495, 0.6348, 0.8323], ["O", 0.1062, 0.6216, 0.98], ["O", 0.3101, 0.0029, 0.5511], ["O", 0.3054, 0.8915, 0.753], ["O", 0.983, 0.8138, 0.9467], ["O", 0.7103, 0.8312, 0.4957], ["O", 0.1296, 0.1078, 0.8272], ["O", 0.9655, 0.387, 0.7389], ["O", 0.4352, 0.437, 0.4864], ["Lu", 0.1179, 0.8521, 0.8934], ["O", 0.3779, 0.0535, 0.8164], ["O", 0.6028, 0.2432, 0.809], ["Ta", 0.6641, 0.1032, 0.9126], ["Ta", 0.056, 0.161, 0.8776], ["Ta", 0.622, 0.5066, 0.7025], ["O", 0.9311, 0.2456, 0.8547], ["O", 0.6188, 0.1417, 0.9811], ["O", 0.111, 0.9361, 0.6796]]}, "definitions": "The barrier for holes is the channel's valence edge less the insulator's, and that for electrons is the insulator's conduction edge less the channel's. By our own rule, the glass's valence edge passes over one filled level for every 20 anions, which in oxides usually puts it 0.2 to 0.7 eV under the highest, and with nitrogen can put it further. Its conduction edge passes over up to as many empty levels that are spread over fewer than ten atoms.", "run_times": ["r²SCAN and HSE06 on the channel's crystal in our DFT code (8 atoms): 44 s on 16 vCPUs (Intel Xeon).", "melt, quench and vibrations of the glass with PET-MAD, 6 runs (96 atoms): 1,146 to 2,656 s each on 4 vCPUs (AMD EPYC, Intel Xeon).", "r²SCAN relaxation of the glass in our DFT code, 6 runs (96 atoms): 163 to 670 s each on 16 vCPUs (AMD EPYC, Intel Xeon).", "levels of the glass in our DFT code, once with HSE06 and twice with dielectric-dependent PBE0, 6 runs (96 atoms): 315 to 1,113 s each on 16 vCPUs (AMD EPYC, Intel Xeon).", "melt and quench of the insulator on the channel with PET-MAD, 10 runs (224 atoms): 514 to 1,207 s each on 16 vCPUs (AMD EPYC, Intel Xeon).", "r²SCAN relaxation of the stack in our DFT code, 10 runs (224 atoms): 328 to 553 s each on 16 vCPUs (AMD EPYC, Intel Xeon)."]}